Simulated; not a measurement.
{"formula": "Cu2O3", "space_group": "Fdd2", "property": "band gap", "method": {"name": "HSE06, without phonons or spin–orbit coupling, but for the values that name the coupling", "program": "dft", "known_error": "In our one test on a compound with trivalent Cu, Ag or Au, the mixed-valent AgO, HSE06's gap was a few tenths of an eV narrower than the measured one, though it often overstates other metals' gaps between d levels."}, "notes": ["If this gap lies between the filled and the empty d levels of Cu, HSE06 may overstate it, since in pyrite it sets such levels over 1 eV farther apart than GW does (Zhang and Jiang, 2021, Front. Chem. 9, 747972).", "HSE06's band edges were sought on its k-mesh, at points where the ground state's bands lie at or near their edges, and where its own levels pointed to a narrower gap. So a place that symmetry doesn't fix is usually taken from those bands, and is only rough.", "Coordinates of k are in the reciprocal axes of the conventional cell."], "structure": {"cell": {"a": 9.577, "b": 11.875, "c": 3.446}, "sites": [["Cu", "16b", 0.1165, 0.2031, 0], ["O", "8a", 0, 0, 0.0763], ["O", "16b", 0.018, 0.3318, 0.1223]], "relaxed_in": "r²SCAN", "starting_structure": "a calculated one from the Alexandria database"}, "values": {"band_gap_eV": 1.54, "gap_type": "indirect, but nearly direct", "valence_top_at": "near k = (1, 1, 0.33)", "conduction_bottom_at": "near k = (1, 0.67, 0.22)", "least_direct_gap_eV": 1.56, "least_direct_gap_at": "near k = (1, 0.67, 0.22)", "band_gap_with_spin_orbit_eV": 1.53}, "ground_state": {"method": "r²SCAN", "program": "dft", "energy_above_hull_meV_per_atom": 73, "band_gap_eV": 0.42, "magnetic_order": "none"}, "notes_on_the_results": {"notes": ["At their nearest, the two edges' k-points lie 0.27 Å⁻¹ apart.", "The gap with spin–orbit coupling is HSE06's, less the 0.01 eV that the coupling takes from the gap in r²SCAN on this structure.", "In hindsight, the test on AgO probably shows no error of HSE06's."]}, "run_times": {"this_property": ["HSE06 single point with band energies (10 atoms, 192 k-points, bands at 3 k-points): 35 s on 16 vCPUs (AMD EPYC).", "r²SCAN+SOC single point with band energies (10 atoms, 192 k-points, with a search for the band edges over many further k-points): 19 s on 16 vCPUs (AMD EPYC).", "Together these used 14 vCPU-minutes.", "Of these, the runs added for a study of the band edges with spin–orbit coupling (methods run: r²SCAN+SOC) used 5.1 vCPU-minutes.", "A calculation may also rest on runs that weren't added for it."]}}